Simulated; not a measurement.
{"formula": "Zn5Al2S8", "space_group": "I-4m2", "property": "lattice thermal conductivity", "of": {"temperature_K": 300}, "method": {"name": "the phonons' Boltzmann equation with three-phonon, four-phonon and isotope scattering, and wave-like tunnelling between branches, on forces from r²SCAN", "program": "The DFT code, phono3py 4.13 and FourPhonon 1.3, with our own scripts for the force constants", "known_error": "In our test of r²SCAN near 300 K on 44 crystals that are bonded in three dimensions, it lay typically 13% above single crystals' measured values and 50% above polycrystals', and one in ten was off by a factor of 2."}, "notes": ["The conductivity is a mean over directions, for the perfect lattice as it is at 0 K, whether or not that survives to this temperature.", "The force constants were fitted to the forces in 92 randomly displaced supercells, with Born charges found by perturbation theory with r²SCAN.", "The strongest bonds set the cubic forces' share, which says little of a loosely held atom.", "The carriers' medians are weighted by the heat that each mode carries, and that of the free path needn't be the product of the other two. These medians follow whichever modes still carry the heat, so more scattering can raise them.", "Branches are counted from the lowest at each wavevector.", "The phonons' mesh has 490 wavevectors, and a listed mode's share of the heat is that of all its equivalent wavevectors together. The modes nearest Γ also stand for the longer waves that the mesh misses, so their shares, and those of the lowest frequencies, depend on the mesh.", "Tunnelling between branches is in the conductivity, and is left out of the shares of the heat and of the medians.", "The crystal is taken as perfectly ordered, and any mixing of its elements on one kind of site, as in a solid solution, would usually lower the conductivity, and greatly if their masses differ widely.", "An element's sites are numbered in the order in which the structure lists them.", "Wavevectors q are in the reciprocal axes of the conventional cell.", "The remaining notes are on the crystal's structure and ground state.", "The gap in r²SCAN is typically 20 to 30% too narrow, by our tests."], "structure": {"cell": {"a": 7.563, "c": 10.525}, "sites": [["Zn", "2a", 0, 0, 0], ["Zn", "8h", 0.2377, 0.7377, 0.25], ["Al", "4f", 0, 0.5, 0.0085], ["S", "8i", 0.2446, 0, 0.6147], ["S", "8i", 0.2554, 0, 0.1247]], "relaxed_in": "r²SCAN", "starting_structure": "a calculated one, made by putting other elements into a structure from the Materials Project or the Crystallography Open Database and relaxing it with the learned potential PET-OMat"}, "values": {"conductivity_W_per_m_K": 12, "conductivity_by_axis_W_per_m_K": {"a": 11, "b": 11, "c": 12}, "isotopically_pure_conductivity_W_per_m_K": 12, "conductivity_in_100_nm_grains_W_per_m_K": 4.6, "conductivity_by_axis_within_one_100_nm_grain_W_per_m_K": {"a": 4.5, "b": 4.5, "c": 4.9}, "frequency_below_which_heat_is_carried_in_100_nm_grains_cm-1": {"50%": 63, "90%": 111}, "percent_of_heat_by_the_lowest_three_branches_in_100_nm_grains": 67, "lattice_thermal_diffusivity_mm2_per_s": 6.4, "isochoric_heat_capacity_MJ_per_m3_K": 1.82, "heat_carriers": {"median_free_path_nm": 180, "median_speed_km_per_s": 3.0, "median_lifetime_ps": 49, "percent_of_heat_capacity_that_carries_half_the_heat": 0.55}, "frequency_below_which_heat_is_carried_cm-1": {"50%": 45, "90%": 87}, "percent_of_heat_by_frequency_cm-1": {"0 to 20": 4, "20 to 40": 39, "40 to 60": 30, "60 to 80": 15, "80 to 100": 6, "100 to 120": 3, "over 120": 3}, "percent_of_heat_by_branch": {"1": 35, "2": 23, "3": 26, "4": 3, "5": 2, "6": 1, "7 to 45": 9}, "modes_that_carry_the_most_heat": [{"branch": 3, "at": "q = (1/7, 0, 0)", "equivalent_wavevectors": 4, "frequency_cm-1": 35, "speed_km_per_s": 5.3, "lifetime_ps": 170, "percent_of_heat": 8.5}, {"branch": 3, "at": "q = (0, 0, 1/5)", "equivalent_wavevectors": 2, "frequency_cm-1": 32, "speed_km_per_s": 5.0, "lifetime_ps": 190, "percent_of_heat": 4.3}, {"branch": 1, "at": "q = (1/7, 0, 1/5)", "equivalent_wavevectors": 8, "frequency_cm-1": 24, "speed_km_per_s": 2.6, "lifetime_ps": 190, "percent_of_heat": 3.8}, {"branch": 1, "at": "q = (1/7, 0, 0)", "equivalent_wavevectors": 4, "frequency_cm-1": 16, "speed_km_per_s": 2.5, "lifetime_ps": 320, "percent_of_heat": 3.5}, {"branch": 3, "at": "q = (1/7, 0, 1/5)", "equivalent_wavevectors": 8, "frequency_cm-1": 53, "speed_km_per_s": 5.5, "lifetime_ps": 36, "percent_of_heat": 3.3}, {"branch": 2, "at": "q = (1/7, 0, 1/5)", "equivalent_wavevectors": 8, "frequency_cm-1": 27, "speed_km_per_s": 3.0, "lifetime_ps": 120, "percent_of_heat": 3.3}, {"branch": 3, "at": "q = (1/7, 1/7, 0)", "equivalent_wavevectors": 4, "frequency_cm-1": 45, "speed_km_per_s": 4.9, "lifetime_ps": 82, "percent_of_heat": 3.0}, {"branch": 1, "at": "q = (1/7, 1/7, 1/5)", "equivalent_wavevectors": 8, "frequency_cm-1": 27, "speed_km_per_s": 2.6, "lifetime_ps": 140, "percent_of_heat": 2.8}], "heat_capacity_weighted_anharmonic_linewidth_percent_of_frequency": 0.97, "cubic_forces_at_classical_thermal_displacements_percent_of_harmonic": 19, "four_phonon_percent_of_heat_carrying_phonons_scattering": 8, "tunnelling_percent_of_conductivity": 1}, "ground_state": {"method": "r²SCAN", "program": "dft", "energy_above_hull_meV_per_atom": 28, "magnetic_order": "none"}, "notes_on_the_results": {"notes": ["The conductivity would be 8% higher without four-phonon scattering, and unchanged in the relaxation-time approximation.", "Our own correction for the longest sound waves, which phono3py's mesh samples poorly, gives 17% of the conductivity.", "The grains' walls are taken to scatter every phonon. The conductivity in grains includes 0.14 W/(m K) of tunnelling, which was calculated again with the walls' scattering added to the modes' widths. The values by axis within one grain include tunnelling.", "By the fitted force constants, the lowest optical mode at Γ is 67 cm⁻¹, moving the atoms mostly perpendicular to c, with 73% of its kinetic energy on Zn (73% on Zn2) and 27% on S (20% on S1); and the lowest mode of the waves that double the cell, at q = (1/2, 0, 1/2), is 56 cm⁻¹, with 58% of its kinetic energy on Zn (43% on Zn2 and 15% on Zn1) and 34% on S (18% on S2 and 17% on S1). A mode can be low because its atoms are heavy, so these shares needn't show which atom is held most loosely.", "A separate calculation of its harmonic spectrum, by frozen waves, found no imaginary mode at its own wavevectors."]}, "run_times": {"this_property": ["Drawing of randomly displaced supercells: 2 s on 4 vCPUs (AMD EPYC).", "r²SCAN single point, 96 runs: from 7 s (45 atoms, 9 k-points) to 24 s (75 atoms, 12 k-points) on 16 vCPUs (AMD EPYC), summing to 22 min.", "r²SCAN DFPT permittivity and Born charges with their ground state (15 atoms, 75 k-points, further k-points of its own for the field's response): 31 s on 4 vCPUs (Intel Xeon Platinum 8488C).", "phono3py and FourPhonon, phonon Boltzmann transport with three-phonon scattering and randomly sampled four-phonon processes, after a fit of force constants to given forces (15 atoms, 490 three-phonon q-points): 3.1 min on 16 vCPUs (AMD EPYC).", "Together these used 6.7 vCPU-hours."]}}